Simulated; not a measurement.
{"formula": "Mg6Bi3Sb", "space_group": "Cmc2_1", "property": "orbital make-up of the electronic states", "method": {"name": "r²SCAN+rVV10, with Löwdin's projections of the states", "program": "our DFT code", "known_error": "In our tests on 61 crystals, our DFT code and VASP agreed within 0.05 eV on a centre and 1 point on a share nine times in ten, but another choice of orbitals often changes a share by 10 to 60% of itself, and typically moves a centre by 0.1 eV, or by 0.3 for an early metal's d and 0.7 for a metal's p."}, "notes": ["Our DFT code projects the states on free atoms' orbitals, made orthogonal by Löwdin's method, and our own script averages over energy, so counts and shares are approximate.", "A shell's centre is the mean energy of the middle 80% of its filled states, over all its element's atoms, and its marks are the means around their 10% and 90% points. Its count includes its share of the bonds, so a formally empty shell has one too.", "Energies are from the valence-band top, and states are counted down to −17 eV. A shell may have gaps between its marks, so its centre is a mean and needn't be a level. Weight in a distant band can pull a mark far out, and the centre too.", "The shares of the highest filled and the lowest empty state are means over any states that are degenerate with them. Those within 0.3 eV can differ, since a flatter band nearby can outweigh that state.", "These states are calculated without spin–orbit coupling, which would split Bi 6p and Sb 5p, and could mix or swap the make-up of the band edges.", "The remaining notes are on the crystal's structure and ground state.", "The ground state's two gaps alone don't show whether spin–orbit coupling has inverted the bands.", "Without spin–orbit coupling, the gap in r²SCAN+rVV10 of a compound of Pb, Bi or Po can be far wider than the real one, as it is in PbTe and Bi₂Te₃.", "With spin–orbit coupling a gap in r²SCAN+rVV10 is usually too narrow, unless the bands are inverted, so it needn't be nearer the real one than the gap without."], "caution": "Some of these results are doubtful; see the notes after them.", "structure": {"cell": {"a": 11.742, "b": 13.992, "c": 7.144}, "sites": [["Mg", "4a", 0, 0.0237, 0], ["Mg", "4a", 0, 0.2081, 0.3248], ["Mg", "8b", 0.155, 0.4853, 0.4095], ["Mg", "8b", 0.1601, 0.2548, 0.8982], ["Bi", "4a", 0, 0.3911, 0.137], ["Bi", "8b", 0.2072, 0.1126, 0.1841], ["Sb", "4a", 0, 0.1534, 0.6925]], "relaxed_in": "r²SCAN+rVV10", "starting_structure": "a calculated one from the Alexandria database"}, "values": {"filled_shells": {"Bi 6s": {"electrons_per_atom": 1.8, "centre_eV": -10.76, "lower_mark_eV": -11.1, "upper_mark_eV": -8.8}, "Bi 6p": {"electrons_per_atom": 4.9, "centre_eV": -2.19, "lower_mark_eV": -4.0, "upper_mark_eV": -0.7}, "Sb 5s": {"electrons_per_atom": 1.8, "centre_eV": -8.91, "lower_mark_eV": -9.0, "upper_mark_eV": -6.6}, "Sb 5p": {"electrons_per_atom": 4.9, "centre_eV": -1.8, "lower_mark_eV": -3.9, "upper_mark_eV": -0.4}}, "shares_within_0.3_eV_of_the_valence_band_top_percent": {"Bi 6p": 50, "Sb 5p": 42, "the rest": 8}, "shares_within_0.3_eV_of_the_conduction_band_bottom_percent": {"Bi 6p": 4, "Bi 6s": 3, "Sb 5p": 2, "Sb 5s": 1, "the rest": 91}, "shares_of_the_highest_filled_state_percent": {"Bi 6p": 62, "Sb 5p": 33, "the rest": 5}, "shares_of_the_lowest_empty_state_percent": {"Bi 6s": 28, "Sb 5s": 8, "Bi 6p": 1, "the rest": 63}}, "ground_state": {"method": "r²SCAN+rVV10", "program": "our DFT code", "energy_above_hull_meV_per_atom": 51, "magnetic_order": "none"}, "notes_on_the_results": {"notes": ["The rest of the states lies in shells that aren't named, such as most elements' outer s, or in no orbital, as between the atoms. At the conduction-band bottom it is so large that the named shells are a poor description. Most metals' empty p shells aren't projected on, so their neighbours' counts and shares take in part of that weight."]}, "run_times": {"this_property": ["Our DFT code, r²SCAN+rVV10 single point with density of states (20 atoms, 4×4×4 k-mesh, 392-point k-mesh for the density of states): 1.8 min on 16 vCPUs (AMD EPYC)."]}}